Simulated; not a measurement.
{"series": "CO2* → CO* + O* on Rh(211)", "what_changes": "the layer that covers the face", "about": "These values are gathered from the members' own records, and the series may have further members that aren't given here. A pair of members is compared in the methods that have both. The methods disagree on it if two put it in opposite orders, each by more than any stated margin, and it's otherwise too close to tell if one is within that margin. Signs are counted likewise. A percentage is null where the mean size is within the margin. Agreement between methods doesn't show that they're right.", "quantities": [{"quantity": "the top above the free molecule, in eV", "methods_and_checks": ["Plane-wave PAW DFT. rev-vdW-DF2 made the structures and vibrations, from starts that learned potentials proposed, and r²SCAN+rVV10, optB88-vdW and RPBE are single points on those structures. optB88-vdW is close kin to rev-vdW-DF2, so their agreement shows little. RPBE has no dispersion, so it binds large fragments too weakly, to the slab and to each other. A star marks what is adsorbed. Energies are electronic, with no zero-point energy unless they say so. PET-MAD ran with D3 dispersion. A covered cell keeps its whole layer, and no barrier to getting through that is counted. Against 15 barriers of small molecules on Ru, Rh, Ir and NiAl, derived from measurements (three are those of functionals that match molecular beams, one of them RPBE), the mean absolute error was 0.41 eV (46% of the mean size) in rev-vdW-DF2, 0.50 (55%) in r²SCAN+rVV10, 0.35 (39%) in optB88-vdW and 0.16 (18%) in RPBE. On average rev-vdW-DF2 put the 7 from the gas 0.56 eV (77%) too low, the 5 splittings on the surface 0.29 eV (31%) too low and the 3 recombinations 0.28 eV (22%) too high. In rev-vdW-DF2, 29 differences between them of over 0.2 eV (0.87 on average) were 58% off, and 86% had the right sign. So rev-vdW-DF2 missed our pass mark (0.2 eV and 25%, with differences under 50% off and 85% right in sign). RPBE met it. Trends between faces are barely tested. No measured case had a halogen, a precursor or a large ligand, or was on Mo or a silicide. That check is of clean faces. Among spectators only two values were checked, water's binding among O on Ru and CO's barrier to burning among O on Rh (with 0.44 of a layer, against the measured 0.5), and the mean absolute error was 0.18 eV (20% of the mean size) in rev-vdW-DF2, 0.33 (37%) in r²SCAN+rVV10, 0.18 (21%) in optB88-vdW and 0.27 (30%) in RPBE. These are too few for a pass."], "members": [{"member": "none", "rev-vdW-DF2": -0.08, "r²SCAN+rVV10": -0.37, "optB88-vdW": -0.02, "RPBE": 0.94}, {"member": "O*, 8 in the cell, or 7.5 a nm²", "note": "Its own record lists doubts. ", "r²SCAN+rVV10": 0.62, "optB88-vdW": 0.9, "RPBE": 1.8}, {"member": "CO*, 10 in the cell, or 9.4 a nm²", "rev-vdW-DF2": 1.13, "r²SCAN+rVV10": 0.95, "optB88-vdW": 1.17, "RPBE": 2.52}, {"member": "O*, 16 in the cell, or 15.0 a nm²", "note": "Its own record lists doubts. ", "rev-vdW-DF2": 2.27, "r²SCAN+rVV10": 2.02, "optB88-vdW": 2.34, "RPBE": 3.3}]}]}